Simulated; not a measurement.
{"formula": "Cu4Au11Zn9", "space_group": "Cmmm", "property": "Mössbauer parameters", "of": {"nucleus": "197Au"}, "method": {"name": "r²SCAN", "program": "dft", "known_error": "Those of linear gold(I) were 11 to 38% too small, and those of square-planar gold(III) up to 1.9 mm/s off, most of all where the measured one is near zero."}, "notes": ["Spin–orbit coupling is left out, which can move the gradients at and beside Au. In our tests it moved some heavy elements' by next to nothing, and Bi's in Bi₂Se₃ by over half.", "Where the asymmetry is near 1, the signs and Vzz's axis say little."], "caution": "Some of these results are doubtful; see the notes after them.", "values": {"sites": {"Au1": {"isomer_shift_mm_per_s": null, "quadrupole_splitting_mm_per_s": 0.9, "Vzz_1e21_V_per_m2": 8.08, "asymmetry": 0.58, "Vzz_axis": "along b"}, "Au2": {"isomer_shift_mm_per_s": null, "quadrupole_splitting_mm_per_s": -0.58, "Vzz_1e21_V_per_m2": -5.2, "asymmetry": 0.59, "Vzz_axis": "along c (towards a neighbouring Au)"}, "Au3": {"isomer_shift_mm_per_s": null, "quadrupole_splitting_mm_per_s": -1.08, "Vzz_1e21_V_per_m2": -9.1, "asymmetry": 0.88, "Vzz_axis": "along c (towards a neighbouring Au)"}, "Au4": {"isomer_shift_mm_per_s": null, "quadrupole_splitting_mm_per_s": -0.91, "Vzz_1e21_V_per_m2": -8.58, "asymmetry": 0.08, "Vzz_axis": "along c (towards a neighbouring Au)"}, "Au5": {"isomer_shift_mm_per_s": null, "quadrupole_splitting_mm_per_s": 0.6, "Vzz_1e21_V_per_m2": 5.61, "asymmetry": 0.08, "Vzz_axis": "at 66° to its shortest bond (to Zn)"}}}, "structure": {"cell": {"a": 13.777, "b": 17.965, "c": 2.961}, "sites": [["Cu", "8p", 0.1527, 0.0766, 0], ["Au", "2c", 0.5, 0, 0.5], ["Au", "4h", 0.2774, 0, 0.5], ["Au", "4j", 0, 0.1253, 0.5], ["Au", "4j", 0, 0.3082, 0.5], ["Au", "8q", 0.2312, 0.3282, 0.5], ["Zn", "2a", 0, 0, 0], ["Zn", "8p", 0.1175, 0.2211, 0], ["Zn", "8p", 0.1084, 0.4067, 0]], "relaxed_in": "r²SCAN", "starting_structure": "a calculated one from the Alexandria database"}, "ground_state": {"method": "r²SCAN", "program": "dft", "energy_above_hull_meV_per_atom": 30, "magnetic_order": "none"}, "notes_on_the_results": {"notes": ["The parameters are for atoms at rest. Velocities are for the γ ray of 77.3 keV. The splitting has the sign of eQVzz, for the ground level's tabulated quadrupole moment Q of +547 mb (Stone, IAEA, INDC(NDS)-0833, 2021). A site's number counts its element's sites in the structure's order.", "At Au1 the isomer shift comes out as +2.38 mm/s.", "At Au2 the isomer shift comes out as +1.83 mm/s.", "At Au2, a coarser mesh of k-points changes the quadrupole splitting by 0.11 mm/s.", "At Au3 the isomer shift comes out as +1.59 mm/s.", "At Au4 the isomer shift comes out as +2.18 mm/s.", "At Au5 the isomer shift comes out as +1.83 mm/s.", "At Au5, a coarser mesh of k-points changes the quadrupole splitting by 0.07 mm/s.", "By Löwdin's projections in the DFT code, Au1's d orbitals hold 9.78 electrons, and dxy + dx²−y² − (dxz + dyz)/2 − dz² is 0.00, with z along the axis of Vzz; Au3's d orbitals hold 9.77 electrons, and dxy + dx²−y² − (dxz + dyz)/2 − dz² is +0.01, with z along the axis of Vzz; Au4's d orbitals hold 9.78 electrons, and dxy + dx²−y² − (dxz + dyz)/2 − dz² is 0.00, with z along the axis of Vzz. These counts move charge from anions to cations, so they compare only between sites with like neighbours, and to about 0.03 electron. A positive imbalance makes Vzz more positive, but uneven p orbitals, which aren't counted, often outweigh it.", "The isomer shift is against a source in Pt, from the density at the nucleus by a straight line that is fitted to the measured shifts of 12 sites. It misses those by nearly a fifth of their range, so the shift isn't given as a value."]}, "run_times": {"this_property": ["r²SCAN single point with electric field gradients (24 atoms, 528 k-points): 1.8 min on 16 vCPUs (Intel Xeon).", "r²SCAN single point with electric field gradients on a coarser k-mesh as a check (24 atoms, 264 k-points): 4.1 min on 4 vCPUs (Intel Xeon).", "r²SCAN single point (24 atoms, 264 k-points): 22 s on 16 vCPUs (AMD EPYC).", "Together these used 50 vCPU-minutes."]}}